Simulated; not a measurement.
{"formula": "HfV2Ga4", "space_group": "I4/mmm", "property": "magnetic ground state among collinear orders", "method": {"name": "r²SCAN", "program": "dft", "known_error": "On metals of V to Ni other than oxides and halides in our tests, it told rightly whether a magnet has a net moment or is an antiferromagnet in 82 of 96, made strong magnets' net moments 14% too large on average, and gave moments to 13 of 22 that have no magnetic order. Its competing phases and elements may have used one too. Put on one zero, their energies agreed within 0.13 meV per atom in nine of ten, but about one magnetic run in fifty ended in another state."}, "notes": ["The moments are spins alone, and a site's is that within a sphere whose radius is about 0.4 of its atom's shortest bond.", "The values with spin–orbit coupling rest on a further run, with no atom moved and the spins started along c. All the others leave it out.", "Plain r²SCAN's moments in the antiferromagnetic metals that we tested were about right where the measured ones are large, but 1 to 2 μB too high where those are about 2 μB or less. Plain r²SCAN also gives moments, small or large, to many metals that have no magnetic order."], "caution": "Some of these results are doubtful; see the notes after them.", "values": {"magnetic_order": "antiferromagnetic", "kind_of_order_is_decided_in_this_method": true, "net_moment_μB_per_formula_unit": 0.0, "site_moments_μB": {"V": [1.38, -1.38]}, "with_spin_orbit": {"sizes_of_spin_moments_μB": {"V": 1.37}}, "without_it_on_the_same_k_points": {"sizes_of_spin_moments_μB": {"V": 1.37}}, "list_of_orders": [{"order": "the ground state's order (spins opposed in all of the V–V pairs at 2.57 Å and none at 4.53 Å)", "energy_meV_per_magnetic_atom": -87}, {"order": "spins opposed in all of the V–V pairs at 2.57 Å and half at 4.53 Å (0.9 μB on V)", "energy_meV_per_magnetic_atom": -26}, {"order": "no moments", "energy_meV_per_magnetic_atom": 0}]}, "structure": {"cell": {"a": 6.421, "c": 5.206}, "sites": [["Hf", "2a", 0, 0, 0], ["V", "4d", 0, 0.5, 0.25], ["Ga", "8h", 0.3031, 0.3031, 0]], "relaxed_in": "r²SCAN", "starting_structure": "a calculated one from the Materials Project"}, "ground_state": {"method": "r²SCAN", "program": "dft", "energy_above_hull_meV_per_atom": 0}, "notes_on_the_results": {"notes": ["By their coarse meshes of k-points, the list's energies can be several meV off.", "Spins are opposed in all of the V–V pairs at 2.60 Å. The spins form alternating (001) layers, 2.6 Å apart. Only some starts reach its moments, and DFT often gives such a metal moments that the real one lacks, so this one's may not be real.", "This is the lowest state found from 11 collinear starts. The list's distances and energies, per V, are from rougher runs with fewer k-points, on the structure relaxed from parallel spins. With the two compared states relaxed and with the full k-points, this state lies 94 meV per V below the state without moments."]}}